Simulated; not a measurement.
{"formula": "MgHf4Se8", "space_group": "C2/m", "property": "orbital make-up of the electronic states", "method": {"name": "r²SCAN, with Löwdin's projections of the states", "program": "our DFT code", "known_error": "In our tests on 61 crystals, our DFT code and VASP agreed within 0.05 eV on a centre and 1 point on a share nine times in ten, but another choice of orbitals often changes a share by 10 to 60% of itself, and typically moves a centre by 0.1 eV, or by 0.3 for an early metal's d and 0.7 for a metal's p."}, "notes": ["Our DFT code projects the states on free atoms' orbitals, made orthogonal by Löwdin's method, and our own script averages over energy, so counts and shares are approximate.", "A shell's centre is the mean energy of the middle 80% of its filled states, over all its element's atoms, and its marks are the means around their 10% and 90% points. Its count includes its share of the bonds, so a formally empty shell has one too.", "Energies are from the Fermi level, and states are counted down to −17 eV. A shell may have gaps between its marks, so its centre is a mean and needn't be a level. Weight in a distant band can pull a mark far out, and the centre too.", "Densities of states are of both spins, and are converged to about 5%, except beside narrow peaks and in dips. Those at the Fermi level are averaged over about 0.1 eV, so beside a steep edge they take in its tail.", "The rest of the states lies in shells that aren't named, such as most elements' outer s, or in no orbital, as between the atoms. Most metals' empty p shells aren't projected on, so their neighbours' counts and shares take in part of that weight.", "These states are calculated without spin–orbit coupling, which would split Hf 5d and Se 4p."], "structure": {"cell": {"a": 12.924, "b": 7.48, "c": 9.118, "beta": 134.52}, "sites": [["Mg", "2a", 0, 0, 0], ["Hf", "4h", 0, 0.2599, 0.5], ["Hf", "4i", 0.2599, 0, 0.513], ["Se", "4i", 0.0334, 0, 0.7365], ["Se", "4i", 0.4572, 0, 0.2479], ["Se", "8j", 0.2107, 0.2483, 0.2515]], "relaxed_in": "r²SCAN", "starting_structure": "a calculated one from the Alexandria database"}, "values": {"filled_shells": {"Hf 5d": {"electrons_per_atom": 2.8, "centre_eV": null, "lower_mark_eV": null, "upper_mark_eV": -0.8}, "Se 4p": {"electrons_per_atom": 4.6, "centre_eV": -4.02, "lower_mark_eV": -5.8, "upper_mark_eV": -2.5}}, "states_at_the_fermi_level_per_eV_per_atom": 0.33, "mean_states_per_eV_per_atom_in_ranges_from_the_fermi_level": {"−1.5 to 0 eV": 0.1, "−0.3 to 0 eV": 0.34, "0 to 0.3 eV": 0.37, "0 to 1.5 eV": 0.49}, "shares_at_the_fermi_level_percent": {"Hf 5d": 75, "Se 4p": 18, "the rest": 7}, "states_at_the_fermi_level_per_eV_per_atom_of_its_element": {"Hf 5d": 0.81, "Se 4p": 0.094}}, "ground_state": {"method": "r²SCAN", "program": "our DFT code", "energy_above_hull_meV_per_atom": 6, "magnetic_order": "none"}, "notes_on_the_results": {"notes": ["Part of Hf 5d lies far down, among the s bands, which pull its lower mark down to −11.3 eV, and can pull its centre too, which comes out at −4.33 eV, so neither is given as a value.", "Within 1.5 eV of the Fermi level the density of states, per eV and atom and averaged over about 0.1 eV, is highest (0.65) at +0.70 eV. Unaveraged, it is under 0.002, as in a gap or a very light band, from about −1.38 to −0.63 eV."]}, "run_times": {"this_property": ["Our DFT code, r²SCAN single point with density of states (13 atoms, 6×6×6 k-mesh, 12×12×12 k-mesh for the density of states): 1.9 min on 16 vCPUs (AMD EPYC)."]}}